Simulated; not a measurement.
{"formula": "TbAsS", "space_group": "Pnma", "property": "electric field gradients and quadrupole couplings", "method": {"name": "r²SCAN", "program": "our DFT code", "known_error": "These runs use's own PAW data, which differ from the ground state's."}, "notes": ["The gradients are for atoms at rest. Vzz is the tensor's principal value of largest size. A coupling is the size of eQVzz/h, for the isotope's tabulated quadrupole moment Q (Stone, IAEA, INDC(NDS)-0833, 2021).", "In our tests on five metals of lanthanides with 4f in the core, each relaxed in both codes, our DFT code's and VASP's gradients at atoms other than the lanthanide and Pt differed by up to a quarter, and small ones and their asymmetries by more.", "Any hyperfine field from the 4f moments of Tb is left out.", "The remaining notes are on the crystal's structure and ground state.", "Tb is calculated as trivalent, with its 4f electrons held in the core, so their moment and levels are left out. Its PAW file is pslibrary's, regenerated with an added f projector that was set by agreement with VASP."], "caution": "Some of these results are doubtful; see the notes after them.", "values": {"sites": {"Tb": {"Vzz_1e21_V_per_m2": null}, "As": {"Vzz_1e21_V_per_m2": -30.2, "asymmetry": 0.2, "Vzz_axis": "along a", "isotope": "75As", "quadrupole_coupling_size_MHz": 227, "highest_NQR_line_MHz": 114}, "S": {"Vzz_1e21_V_per_m2": -2.64, "asymmetry": 0.17, "isotope": "33S", "quadrupole_coupling_size_MHz": 4.43, "highest_NQR_line_MHz": 2.22}}}, "structure": {"cell": {"a": 17.026, "b": 3.822, "c": 3.862}, "sites": [["Tb", "4c", 0.1456, 0.25, 0.2336], ["As", "4c", 0.0015, 0.25, 0.7145], ["S", "4c", 0.313, 0.25, 0.2363]], "relaxed_in": "r²SCAN", "starting_structure": "a calculated one from the Open Quantum Materials Database"}, "ground_state": {"method": "r²SCAN", "program": "our DFT code", "energy_above_hull_meV_per_atom": 0, "magnetic_order_without_4f_moments": "none"}, "notes_on_the_results": {"notes": ["In 10²¹ V/m², Vzz comes out as +3.49 (asymmetry 0.41) at Tb. That isn't given as a value, since the 4f electrons are frozen as a round shell, which leaves out their own gradient.", "By Löwdin's projections in our DFT code, As's p orbital along the axis of Vzz holds 1.46 electrons, and the two across it 1.00 each on average. These counts move charge from anions to cations, so they compare only between sites with like neighbours, and to about 0.03 electron. In our tests such counts followed large changes of a gradient, but not always those of about 10%.", "At S, a coarser mesh of k-points may change the gradient by up to a quarter, or by 0.04 × 10²¹ V/m² where it is small.", "The remaining notes are on the crystal's structure and ground state.", "Only estimates put some other structures of this formula higher, so one may still be lower. They rest on stored DFT results in VASP's r²SCAN, shifted by a fit to the scale of our DFT code's r²SCAN. Only the shift depends on structures that a learned potential relaxed.", "The ground state's bands, in r²SCAN, touch or overlap only slightly, and that functional can close a real gap."]}, "run_times": {"this_property": ["Our DFT code, r²SCAN single point with electric field gradients (12 atoms, 780 k-points): 63 s on 4 vCPUs (Intel Xeon).", "Our DFT code, r²SCAN single point with electric field gradients on a coarser k-mesh as a check (12 atoms, 324 k-points): 43 s on 4 vCPUs (Intel Xeon).", "Our DFT code, r²SCAN single point (12 atoms, 324 k-points): 38 s on 4 vCPUs (AMD EPYC).", "Together these used 9.6 vCPU-minutes."]}}